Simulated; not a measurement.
{"formula": "Rb2MoO3(SeO3)", "space_group": "Pnma", "property": "relaxed structure and formation energy", "method": {"name": "r²SCAN", "program": "dft", "known_error": "On oxides and halides in our tests, it missed measured formation enthalpies by 0.07 eV per atom and volumes by 1% on average. Its competing phases and elements may have used any of our builds. Put on one zero, their energies agreed within 0.13 meV per atom in nine of ten, but about one magnetic run in fifty ended in another state."}, "notes": ["A learned potential took the relaxation's first steps, and DFT finished it. No distortion of lower symmetry was looked for, except any that an order of spins or orbitals brings, so the crystal may be unstable against one.", "The hull is built from a list of measured and predicted phases of these elements, in the same method. Most of those were relaxed by a learned potential and then loosely by DFT, which in a few left the potential's cell as it was.", "In our tests the cohesive energies of 22 transition metals missed by 0.4 eV per atom on average, and a compound carries its elements' errors in proportion.", "A label such as Rb1 counts that element's sites, in the structure's order.", "The formation energy is relative to bcc Rb, bcc Mo, trigonal Se and O₂ molecules.", "Our list of phases has no other structure of this formula, so none was compared.", "In a wide-gap oxide of Ti, V, Nb, Ta, Mo or W, the gap in r²SCAN is typically 0 to 15% below the measured edge of absorption, by our tests."], "values": {"formation_energy_eV_per_atom": -1.849, "energy_above_hull_meV_per_atom": 0, "cohesive_energy_eV_per_atom": 4.52, "band_gap_eV": 3.46, "gap_is_direct": false, "least_direct_gap_eV": 3.52, "density_g_per_cm3": 4.2, "volume_Å3_per_atom": 17.47, "magnetic_order": "none", "dimensions_of_bonding": 3, "is_polar": false, "nearest_neighbours_Å": {"Se–O": 1.65, "Mo–O": 1.74, "Rb–O": 2.9}, "neighbours": {"Rb1": "9 O at 2.90 to 3.27 Å, 3 Rb (2 at 3.80 and 1 at 3.85 Å), 1 Mo at 3.81 Å and 3 Se (1 at 3.82 and 2 at 3.87 Å) [1 more Se at 4.47 Å]", "Rb2": "11 O at 2.92 to 3.42 Å", "Mo": "6 O (3 at 1.74 to 1.78 and 3 at 2.20 to 2.23 Å) [MoO₆ octahedron, uneven bonds, angles 69 to 107°]", "Se": "3 O (1 at 1.65 and 2 at 1.73 Å) and 4 Rb (1 at 3.82, 1 at 3.84 and 2 at 3.87 Å)", "O1": "1 Se at 1.65 Å and 4 Rb (1 at 2.91, 1 at 2.97 and 2 at 3.27 Å)", "O2": "2 Mo at 1.78 and 2.23 Å (158° apart) and 2 Rb at 3.12 Å", "O3": "1 Mo at 1.74 Å and 4 Rb at 2.90 to 3.24 Å", "O4": "1 Se at 1.73 Å, 1 Mo at 2.20 Å (Se–O–Mo 98°) and 3 Rb (1 at 2.92, 1 at 3.19 and 1 at 3.42 Å)"}, "shortest_distances_of_other_pairs_Å": {"Rb–Mo": 3.65, "Mo–Mo": 3.94}, "lowest_mixture_of_other_formulas": [{"formula": "Rb2Mo2O7", "space_group": "P-1", "share_of_atoms": 0.55, "formation_energy_eV_per_atom": -2.245, "structure_is_by_analogy": true}, {"formula": "Rb2Se2O5", "space_group": "P1", "share_of_atoms": 0.45, "formation_energy_eV_per_atom": -1.337, "structure_is_from": "Alexandria"}], "energy_above_that_mixture_meV_per_atom": -13}, "measured": ["Measured at an unlisted temperature: a = 7.805 Å, b = 6.188 Å and c = 14.405 Å (Porter and Halasyamani, Journal of Solid State Chemistry 174, 441, 2003; COD 1536736). The relaxed volume is 0.5% larger. In the measured cell, the relaxed fractional coordinates put every atom within 0.02 Å of its measured place.", "Measured: volume 17.39 Å³/atom (diffraction)."], "structure": {"cell": {"a": 7.811, "b": 6.204, "c": 14.424}, "sites": [["Rb", "4c", 0.1266, 0.25, 0.0328], ["Rb", "4c", 0.1578, 0.25, 0.2993], ["Mo", "4c", 0.1013, 0.25, 0.7691], ["Se", "4c", 0.0826, 0.25, 0.5623], ["O", "4c", 0.2578, 0.25, 0.4981], ["O", "4c", 0.329, 0.25, 0.7778], ["O", "8d", 0.0469, 0.0253, 0.8349], ["O", "8d", 0.1111, 0.0481, 0.6438]], "relaxed_in": "r²SCAN", "before_relaxation": {"source": "a measured one from the Crystallography Open Database", "space_group": "Pnma", "cell": {"a": 7.805, "b": 6.188, "c": 14.405}, "sites": [["Rb", "4c", 0.1285, 0.25, 0.0329], ["Rb", "4c", 0.1565, 0.25, 0.2999], ["Mo", "4c", 0.1027, 0.25, 0.7691], ["Se", "4c", 0.0834, 0.25, 0.5623], ["O", "4c", 0.2569, 0.25, 0.4972], ["O", "4c", 0.329, 0.25, 0.7764], ["O", "8d", 0.0492, 0.0263, 0.8353], ["O", "8d", 0.1111, 0.0484, 0.6429]]}}, "notes_on_the_results": {"notes": ["Through its 6 O, Mo shares an edge with 1 Se, and corners with 2 Mo (Mo–O–Mo 158°). Through its 3 O, Se shares an edge with 1 Mo. That count leaves out Rb.", "The Rb₂Mo₂O₇ in the mixture lies 6 meV per atom below a measured form, which is in space group Ama2 (COD 2015445).", "The relaxed crystal is itself among the listed phases, one from the Materials Project, and the Materials Project or the COD lists a sample in its space group.", "No moments survive from a start with parallel spins.", "The band gap is indirect, from a point near k = (0.33, 0.4, 0) to Γ. The least direct gap lies at Γ. Here k is in the reciprocal axes of the conventional cell."]}, "run_times": {"relaxation_and_ground_state": ["The learned potential PET-MAD, first guess at the structure, which DFT may not use (40 atoms): 12 s on 4 vCPUs (AMD EPYC).", "r²SCAN single point, 2 runs (40 atoms): 15 s (60 k-points) and 17 s (18 k-points, spin-polarised) on 16 vCPUs (AMD EPYC).", "r²SCAN relaxation (40 atoms, 18 k-points, 8 steps): 22 s on 16 vCPUs (AMD EPYC).", "r²SCAN single point with band energies, 2 runs (40 atoms, 18 k-points): 17 s (bands at 14 k-points) and 23 s (bands at 37 k-points) on 16 vCPUs (AMD EPYC).", "Together these used 26 vCPU-minutes."]}}